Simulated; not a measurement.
{"material": "amorphous SiO₂/largely crystalline HfO₂ with an oxide layer of 75% Rb and 25% Y", "family": "dipole layers between amorphous silica and largely crystalline hafnia", "design": {"dopant": "Rb", "codopant": "Y", "share": 25}, "added_cations_1e14_per_cm2": {"Rb": 5.44, "Y": 1.81}, "method": "Learned potentials made this structure. NEP89 quenched the two films, and PET-MAD relaxed them, and then, with every mass set to 25 u, melted the middle of the stack at 5000 K, held it at 3200 K for 4.5 ps, cooled it to 1400 K in 9 ps and then to 100 K, and relaxed it. r²SCAN at 500 eV (PAW, Γ point, dipole correction) then relaxed it for up to 12 steps, towards 0.12 eV/Å. Atoms tagged 0 stayed where the potentials put them, and those tagged 2 moved as one body. The undoped stacks' and crystalline oxides' values were calculated beforehand in the DFT code, with the same PAW files. A threshold shift is the vacuum step of a blank, which is the same stack with a layer of HfO₂, less this stack's.", "check_against_measurements": "This method missed its check: for six elements, differences between mean shifts were 0.32 V off, where 0.25 was allowed and predicting no change gives 0.44. That supports a large change's direction, and not its size. The other quantities are unchecked. No measured shift was compared for Rb. Measured with Y alone, in other stacks: −0.14 V for 0.1 nm of its oxide, and −0.22 V for 0.7 nm (Zheng et al., IEEE Transactions on Electron Devices, 2022).", "limits": "There is no silicon channel, gate metal or fixed charge, and the layer was put at the interface by hand. The potentials have no explicit long-range electrostatics. PET-MAD's energies favour large dipoles more than r²SCAN's do, so it probably exaggerates differences between layers. The slab's free faces can set its gap. The melt's height is fixed by an assumed volume for each oxide, which the added thickness mostly repeats.", "note": "This is one small glass. Its step scatters from glass to glass by 0.6 to 1.2 V, depending on the layer, so only the mean of many is a prediction. A state's shares are as the DFT code divides it among the atoms, and another division would give other shares.", "zero_of_the_shifts": "The blank only adds HfO₂ to HfO₂, which should shift nothing, yet its vacuum step lies 0.26 ± 0.05 V from that of the stack with no layer, for an unknown cause. So the zero of these shifts is unsure by about that much, and those from the blank were mostly more negative than the measured ones.", "threshold_shift_of_all_cells_V": {"mean": -1.668, "standard_error": 0.107, "cells": 122, "mean_from_the_stack_with_no_layer": -1.406}, "r2SCAN": {"vacuum_step_hafnia_less_silica_eV": -0.864, "slab_gap_eV": 4.513, "highest_filled_state_shares": {"Si": 0.0, "O": 0.94, "Hf": 0.04, "Y": 0.02, "Rb": 0.01}, "lowest_empty_state_shares": {"Si": 0.13, "O": 0.57, "Hf": 0.14, "Y": 0.02, "Rb": 0.14}, "threshold_shift_V": -1.218, "largest_force_left_eV_per_angstrom": 0.106, "dopants": {"Rb": {"effective_coordination_number": 6.16, "oxygen_bond_angstrom": 2.959, "share_of_its_oxygens_on_Si": 0.85, "share_of_its_oxygens_on_Hf": 0.24}, "Y": {"effective_coordination_number": 5.01, "oxygen_bond_angstrom": 2.247, "share_of_its_oxygens_on_Si": 0.5, "share_of_its_oxygens_on_Hf": 0.67}}, "Si_O_Si_bridges": 44, "oxygens_on_one_Si": 9, "O_O_bonds": 0}, "structure_from_the_learned_potentials": {"cell_angstrom": [10.5, 10.5, 29.0], "elements": "Si Si Si O O Si O Si O O O O O Si O Si O Si O O O Si O O Si O O O O O Si Si Si O Si Si O Si O O O O Si O Si O O O O O Si Si O O O Si Si O O O Si O O Si O O O O O O O O Hf O O O Hf O O O O O O O O O O O Hf Hf O O O O Hf O Hf Hf Hf Hf Hf O O O O Hf O Hf O Hf Hf O O O O Hf O O Hf O Hf Hf Hf O O Hf Hf O Hf Hf O O O O Hf O O O O O O O O O Y O Rb Rb Rb O O Rb O Rb Y O O Rb", "tags": "10000010011110101010001000001111110011000001101000111111111011110110100012221221221222211111122111212121121212221121112221122111221221211122122111111111111111", "positions_angstrom": [[2.574, 6.834, 13.656], [4.351, 6.326, 8.736], [2.448, 8.462, 7.887], [2.838, 4.144, 6.047], [7.627, 9.33, 5.189], [5.653, 1.527, 7.636], [5.256, 0.684, 9.0], [7.677, 0.293, 5.884], [6.146, 0.677, 6.317], [10.458, 4.558, 13.19], [9.276, 10.28, 14.049], [3.95, 6.517, 10.301], [5.111, 7.734, 12.346], [7.079, 5.138, 5.989], [3.546, 7.884, 14.533], [1.261, 4.443, 6.297], [1.747, 3.445, 10.165], [0.442, 7.311, 6.238], [4.043, 9.281, 10.553], [1.574, 8.473, 6.504], [0.241, 3.421, 5.496], [9.214, 2.897, 5.812], [7.956, 4.274, 12.482], [8.537, 1.519, 5.153], [8.112, 7.9, 5.819], [5.745, 7.101, 8.578], [7.882, 7.853, 7.44], [10.353, 6.924, 7.688], [9.834, 3.877, 10.547], [1.024, 1.122, 14.025], [0.095, 7.497, 9.207], [10.058, 10.462, 10.187], [4.884, 7.106, 13.857], [0.462, 6.076, 9.994], [7.291, 6.694, 8.429], [4.309, 4.074, 6.725], [6.179, 7.056, 14.739], [10.224, 0.777, 13.166], [3.362, 9.729, 8.235], [4.557, 2.524, 7.038], [8.149, 4.062, 5.428], [8.451, 0.153, 7.301], [8.473, 1.536, 8.17], [9.759, 8.871, 9.76], [3.73, 0.21, 9.478], [7.405, 5.312, 7.581], [1.521, 8.284, 9.197], [3.285, 7.091, 7.801], [7.002, 2.208, 8.24], [9.685, 7.836, 5.385], [3.828, 7.858, 11.274], [9.404, 3.732, 12.199], [8.048, 6.66, 9.808], [1.663, 3.942, 15.117], [9.501, 2.155, 12.662], [8.793, 10.191, 15.62], [2.02, 1.868, 9.804], [8.775, 0.897, 9.667], [0.717, 0.909, 9.599], [4.376, 4.826, 8.16], [0.455, 4.921, 14.741], [3.866, 5.769, 13.553], [3.038, 1.058, 10.847], [0.567, 4.479, 9.582], [0.984, 4.418, 7.916], [2.935, 1.546, 8.565], [2.461, 7.561, 12.181], [9.368, 2.627, 7.41], [10.27, 10.374, 11.782], [7.318, 6.586, 5.255], [1.026, 5.926, 5.659], [5.529, 4.662, 5.8], [1.542, 9.95, 19.768], [3.885, 6.438, 22.025], [6.372, 1.192, 23.784], [3.885, 9.938, 22.026], [6.701, 2.956, 19.585], [6.414, 6.438, 21.827], [1.167, 6.434, 21.848], [5.256, 3.04, 18.136], [6.371, 4.69, 23.781], [3.572, 1.184, 23.844], [2.57, 4.721, 20.081], [8.812, 8.186, 23.847], [1.126, 4.685, 23.804], [6.372, 8.195, 23.777], [9.141, 2.931, 22.032], [0.135, 2.917, 18.048], [6.662, 9.941, 19.677], [4.034, 8.096, 18.687], [5.293, 8.167, 20.241], [5.311, 4.696, 20.177], [8.049, 6.636, 17.892], [6.414, 9.945, 21.823], [2.424, 6.435, 23.427], [8.146, 9.966, 18.259], [1.396, 6.444, 19.737], [9.344, 4.783, 18.149], [10.259, 1.183, 22.327], [9.269, 1.213, 18.492], [7.665, 9.936, 23.412], [0.048, 8.176, 20.2], [1.168, 9.936, 21.846], [2.732, 3.181, 18.107], [2.848, 6.442, 18.19], [2.423, 2.934, 23.427], [8.119, 2.944, 18.017], [10.256, 4.683, 22.33], [5.615, 9.276, 17.977], [7.664, 6.436, 23.414], [2.423, 9.935, 23.428], [9.141, 9.934, 22.03], [7.847, 8.161, 19.933], [0.012, 1.272, 20.167], [6.416, 2.934, 21.824], [1.36, 3.016, 19.71], [3.066, 9.837, 18.33], [9.165, 8.692, 16.26], [7.664, 2.932, 23.413], [3.572, 8.185, 23.844], [5.003, 4.688, 22.308], [3.998, 4.744, 18.633], [6.76, 6.452, 19.665], [1.169, 2.93, 21.845], [3.887, 2.937, 22.028], [9.381, 8.258, 18.494], [3.842, 1.379, 18.23], [2.55, 8.137, 20.101], [5.002, 8.189, 22.306], [5.004, 1.188, 22.307], [2.51, 1.297, 19.788], [1.128, 8.187, 23.804], [8.81, 4.682, 23.845], [0.073, 6.515, 18.197], [10.257, 8.186, 22.329], [7.844, 4.751, 19.664], [7.782, 1.25, 19.926], [0.217, 9.937, 18.293], [1.128, 1.187, 23.804], [8.814, 1.182, 23.846], [10.487, 4.678, 20.022], [9.142, 6.435, 22.035], [3.571, 4.687, 23.842], [5.268, 1.058, 19.93], [6.876, 8.225, 16.482], [9.563, 0.958, 16.357], [6.577, 4.115, 10.295], [8.678, 7.01, 12.637], [3.087, 2.881, 13.033], [9.82, 4.875, 15.91], [1.196, 6.428, 14.374], [7.439, 2.938, 15.16], [5.356, 6.428, 18.172], [1.562, 9.167, 15.882], [1.222, 2.12, 16.097], [3.09, 1.183, 16.429], [7.189, 10.19, 15.594], [6.884, 9.289, 10.363]]}, "structure_after_r2SCAN": {"cell_angstrom": [10.5, 10.5, 29.0], "elements": "Si Si Si O O Si O Si O O O O O Si O Si O Si O O O Si O O Si O O O O O Si Si Si O Si Si O Si O O O O Si O Si O O O O O Si Si O O O Si Si O O O Si O O Si O O O O O O O O Hf O O O Hf O O O O O O O O O O O Hf Hf O O O O Hf O Hf Hf Hf Hf Hf O O O O Hf O Hf O Hf Hf O O O O Hf O O Hf O Hf Hf Hf O O Hf Hf O Hf Hf O O O O Hf O O O O O O O O O Y O Rb Rb Rb O O Rb O Rb Y O O Rb", "tags": "10000010011110101010001000001111110011000001101000111111111011110110100012221221221222211111122111212121121212221121112221122111221221211122122111111111111111", "positions_angstrom": [[2.641, 6.763, 13.5], [4.351, 6.326, 8.736], [2.448, 8.462, 7.887], [2.838, 4.144, 6.047], [7.627, 9.33, 5.189], [5.653, 1.527, 7.636], [5.268, 0.689, 9.007], [7.677, 0.293, 5.884], [6.146, 0.677, 6.317], [10.341, 4.677, 12.838], [9.329, 10.249, 13.605], [3.934, 6.519, 10.284], [5.178, 7.708, 12.239], [7.079, 5.138, 5.989], [3.673, 7.688, 14.462], [1.261, 4.443, 6.297], [1.607, 3.354, 10.139], [0.442, 7.311, 6.238], [4.121, 9.313, 10.518], [1.574, 8.473, 6.504], [0.241, 3.421, 5.496], [9.214, 2.897, 5.812], [7.837, 4.105, 12.314], [8.537, 1.519, 5.153], [8.112, 7.9, 5.819], [5.745, 7.101, 8.578], [7.882, 7.853, 7.44], [10.353, 6.924, 7.688], [9.672, 3.877, 10.309], [1.114, 1.083, 13.763], [0.109, 7.47, 9.201], [10.123, 10.44, 9.972], [4.957, 6.927, 13.669], [0.461, 6.049, 9.982], [7.291, 6.694, 8.429], [4.309, 4.074, 6.725], [6.289, 6.802, 14.479], [10.34, 0.789, 12.862], [3.362, 9.729, 8.235], [4.557, 2.524, 7.038], [8.149, 4.062, 5.428], [8.451, 0.153, 7.301], [8.473, 1.536, 8.17], [9.745, 8.851, 9.65], [3.729, 0.224, 9.459], [7.405, 5.312, 7.581], [1.535, 8.263, 9.205], [3.285, 7.091, 7.801], [7.002, 2.208, 8.24], [9.685, 7.836, 5.385], [3.877, 7.892, 11.21], [9.318, 3.711, 11.957], [8.032, 6.658, 9.812], [1.634, 3.922, 14.63], [9.605, 2.162, 12.405], [8.758, 10.224, 15.142], [1.941, 1.817, 9.682], [8.793, 0.894, 9.653], [0.703, 0.851, 9.183], [4.376, 4.826, 8.16], [0.432, 4.936, 14.358], [3.891, 5.66, 13.287], [2.859, 0.943, 10.774], [0.51, 4.458, 9.525], [0.984, 4.418, 7.916], [3.016, 1.608, 8.553], [2.522, 7.653, 12.127], [9.368, 2.627, 7.41], [10.593, 10.437, 11.498], [7.318, 6.586, 5.255], [1.026, 5.926, 5.659], [5.529, 4.662, 5.8], [1.553, 10.088, 19.216], [3.911, 6.575, 21.471], [6.399, 1.329, 23.23], [3.912, 10.075, 21.472], [6.717, 3.087, 19.056], [6.441, 6.576, 21.273], [1.194, 6.571, 21.294], [5.292, 3.174, 17.577], [6.398, 4.826, 23.227], [3.599, 1.321, 23.291], [2.603, 4.851, 19.519], [8.838, 8.323, 23.293], [1.153, 4.822, 23.25], [6.398, 8.332, 23.223], [9.168, 3.068, 21.478], [0.147, 2.997, 17.552], [6.673, 10.066, 19.137], [4.039, 8.242, 18.135], [5.309, 8.303, 19.684], [5.323, 4.842, 19.609], [8.079, 6.728, 17.403], [6.44, 10.082, 21.269], [2.45, 6.572, 22.874], [8.149, 10.084, 17.727], [1.432, 6.579, 19.187], [9.356, 4.904, 17.667], [10.286, 1.32, 21.773], [9.267, 1.331, 17.977], [7.691, 10.073, 22.858], [0.087, 8.33, 19.646], [1.195, 10.073, 21.292], [2.753, 3.295, 17.554], [2.872, 6.57, 17.637], [2.45, 3.071, 22.873], [8.134, 3.074, 17.518], [10.283, 4.82, 21.776], [5.609, 9.445, 17.443], [7.691, 6.573, 22.86], [2.45, 10.072, 22.874], [9.168, 10.071, 21.476], [7.862, 8.287, 19.39], [0.043, 1.376, 19.631], [6.443, 3.071, 21.27], [1.397, 3.138, 19.178], [3.064, 9.979, 17.776], [9.164, 8.745, 15.794], [7.691, 3.069, 22.859], [3.598, 8.322, 23.29], [5.03, 4.825, 21.754], [4.013, 4.874, 18.065], [6.771, 6.574, 19.139], [1.195, 3.066, 21.291], [3.914, 3.074, 21.474], [9.403, 8.38, 17.967], [3.896, 1.504, 17.697], [2.58, 8.272, 19.55], [5.028, 8.326, 21.752], [5.031, 1.325, 21.753], [2.54, 1.429, 19.237], [1.154, 8.324, 23.25], [8.837, 4.819, 23.291], [0.1, 6.648, 17.669], [10.284, 8.323, 21.776], [7.856, 4.872, 19.174], [7.794, 1.374, 19.401], [0.24, 10.086, 17.726], [1.155, 1.324, 23.25], [8.841, 1.319, 23.292], [10.524, 4.81, 19.484], [9.168, 6.572, 21.481], [3.597, 4.824, 23.288], [5.289, 1.204, 19.388], [6.86, 8.24, 16.056], [9.46, 1.046, 15.844], [6.367, 4.102, 10.24], [8.609, 6.955, 12.564], [3.459, 2.496, 13.048], [9.807, 4.911, 15.524], [1.21, 6.428, 14.127], [7.298, 2.981, 14.84], [5.395, 6.596, 17.606], [1.575, 9.248, 15.339], [1.259, 2.164, 15.712], [3.226, 1.333, 15.862], [7.159, 10.15, 15.027], [6.933, 9.337, 10.413]]}, "run_times": ["melt and quench of 2 cells with the learned potential PET-MAD, 64 runs (158 atoms): 3,027 to 5,849 s each on 4 vCPUs (AMD EPYC).", "r²SCAN relaxation, 123 runs (158 atoms): 144 to 1,060 s each on 16 vCPUs (AMD EPYC, Intel Xeon).", "HSE06 single point, 4 runs (158 atoms): 428 to 952 s each on 16 vCPUs (AMD EPYC, Intel Xeon)."]}